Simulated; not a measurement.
{"formula": "Ti8GeSi7", "space_group": "P-1", "property": "vacancy", "of": {"defect": "Si vacancy", "site": ["Si", "2i", 0.2382, 0.7831, 0.8725], "charge": 0}, "method": {"name": "r²SCAN supercell, relaxed in a fixed cell", "program": "dft", "known_error": "In 25 pure metals the vacancy's energy was 0.3 eV from the measured one on average and up to 1.1 eV off; no alloy or metallic compound was checked, and of magnetic compounds only two oxides, whose O vacancies were 0.3 and 0.9 eV too high."}, "notes": ["It is in a supercell of 64 atoms that repeats every 9.8 Å.", "In the compound the chemical potential of Si is at most its element's, and wherever it is lower, the vacancy costs less by as much.", "An element's sites are numbered in the order in which the structure lists them."], "caution": "Some of these results are doubtful; see the notes after them.", "values": {"formation_energy_with_its_atom_put_in_its_element_eV": 2.6, "the_same_with_no_atom_moved_eV": 2.78, "element_as": "Si (space group Fd-3m)", "change_of_net_moment_muB": null}, "structure": {"cell": {"a": 8.227, "b": 8.233, "c": 8.837, "alpha": 110.16, "beta": 110.12, "gamma": 105.11}, "sites": [["Ti", "2i", 0.0361, 0.2114, 0.3754], ["Ti", "2i", 0.0871, 0.405, 0.1279], ["Ti", "2i", 0.1625, 0.8411, 0.3771], ["Ti", "2i", 0.2143, 0.0393, 0.1246], ["Ti", "2i", 0.2862, 0.4585, 0.872], ["Ti", "2i", 0.3359, 0.6592, 0.6243], ["Ti", "2i", 0.4129, 0.0894, 0.8751], ["Ti", "2i", 0.4608, 0.2888, 0.6227], ["Ge", "2i", 0.2594, 0.7118, 0.1248], ["Si", "2i", 0.0121, 0.4679, 0.625], ["Si", "2i", 0.0934, 0.1368, 0.8748], ["Si", "2i", 0.1565, 0.112, 0.625], ["Si", "2i", 0.2382, 0.7831, 0.8725], ["Si", "2i", 0.344, 0.3869, 0.3751], ["Si", "2i", 0.4068, 0.3622, 0.1249], ["Si", "2i", 0.49, 0.0353, 0.3773]], "relaxed_in": "r²SCAN", "starting_structure": "an ordered model of a disordered alloy, made by putting other elements into a structure from the Materials Project or the Crystallography Open Database and relaxing it with the learned potential PET-OMat"}, "ground_state": {"method": "r²SCAN", "program": "dft", "energy_above_hull_meV_per_atom": 8, "magnetic_order": "none"}, "notes_on_the_results": {"notes": ["Of the sites that DFT relaxed, the cheapest is Si4.", "Relaxing moves the nearest atoms: 1 Si by 0.13 Å inwards; 1 Ge by 0.18 Å inwards; 7 Ti by 0.02 Å outwards on average.", "A learned potential (PET-OMat) gave DFT its first guesses, and found no other low minimum by pushing the atoms around this vacancy. Also relaxed: Si7, 0.01 eV higher (its largest move is Ge's 0.20 Å); Si6, 0.22 eV higher (its largest move is Si's 0.14 Å); Si5, 0.23 eV higher (its largest move is Si's 0.15 Å); Si2, 0.24 eV higher; Si3, 0.24 eV higher; Si1, 0.27 eV higher. Part of that comparison is only on the relaxation's coarser k-points.", "It came out with a moment of 1.0 μB, which isn't settled, since r²SCAN gives false moments to some non-magnetic metals."]}, "run_times": {"this_property": ["The learned potential PET-OMat, relaxations of a supercell with a vacancy (63 atoms, 7 defect positions): 97 s on 16 vCPUs (AMD EPYC).", "r²SCAN relaxation in a fixed cell, 11 runs (16 k-points, 4 steps): from 32 s (64 atoms) to 3.5 min (63 atoms) on 16 vCPUs, summing to 19 min.", "r²SCAN relaxation in a fixed cell, 4 runs (63 atoms, 16 k-points, 4 steps): from 4 s to 7 s (spin-polarised) on one H100 GPU, summing to 23 s.", "r²SCAN single point, 15 runs: from 25 s (32 atoms, 32 k-points) to 12 min (63 atoms, 16 k-points, spin-polarised) on 4 vCPUs, summing to 71 min.", "r²SCAN single point, 2 runs: 4 s (32 atoms, 288 k-points) and 7 s (63 atoms, 16 k-points, spin-polarised) on one H100 GPU.", "r²SCAN single point, 6 runs (63 atoms, 16 k-points, spin-polarised): 93 s to 3.1 min each on 16 vCPUs, summing to 15 min.", "r²SCAN single point, 2 runs (63 atoms, 144 k-points, spin-polarised): 4.6 to 9.5 min each on 32 vCPUs.", "Together these used 22 vCPU-hours and 34 s of an H100.", "Its runs, timed or not, include those on the perfect crystal, but not any shared ones behind its element's energy."]}}